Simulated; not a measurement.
{"series": "Guests put into the same voids of amorphous Ti₄₂C₁₇N₄₁, in which only the guest changes", "guest": "Sn", "host": "amorphous Ti₄₂C₁₇N₄₁", "what": "One extra Sn atom, put in turn into each cell's roomiest void and the roomiest that lies 4.5 Å or more from that, and the lowest way that was found out of the place in which it comes to rest. That can be the site of a host atom, which it has pushed away. These are single hops, often uphill or with neighbours moving too, and not a path across the film.", "method": "Plane-wave PAW DFT in our DFT code, in neutral cells at the host's own lattice, with a Gaussian smearing of 0.1 eV and no vibrational terms. r²SCAN relaxed the atoms to about 0.025 eV/Å, and ran climbing-image elastic bands to 0.06, at the one k-point (¼, ¼, ¼) and without the program's default test that a top has only one unstable direction. Its energies are single points with a search for lower electronic states, on a shifted 2×2×2 mesh, with a smooth cutoff centred on 510 eV, and are extrapolated to no smearing. PBEsol and RPBE have the same structures, scaled to the host's volume in that functional, with no relaxation or search of their own, so a very low barrier can come out negative. They start from r²SCAN's state, or for a foreign guest from V to Ni afresh, with a moment on it.", "search": "The learned potential PET-MAD-S 1.6 let the guest fall, up to six times, to any lower state that it found within 2 Å or behind a barrier under 0.3 eV. It then pulled it in up to 16 directions until it rested in a well 2 Å or more away, and relaxed up to six of those paths. r²SCAN ran up to four of the lowest. From r²SCAN's start, another learned potential then made bands to up to 32 points around the guest, and r²SCAN ran up to three of the lowest. Where r²SCAN met a lower start, both searches proposed again from there, for up to six rounds in all. r²SCAN's lowest band from the last start that moves the guest 1.8 Å or more is given, with any that ends in a well preferred.", "definitions": "The solution energy is the cell's with the guest, less the host's and that of an atom of the guest's element. Where the host relaxed to a lower state once the guest was taken out, that state is the reference (host_settled_by_eV). The barrier is the path's top over its start, and the top over the element is the sum of those two. Any settling of the glass along the path counts in its top and end. Where the guest's resting place includes the chief moves of a still lower state, which the same cell reached once a guest was taken out in another run, that one is the reference (host_settled_in_another_run_by_eV). An element's reference is its crystal, relaxed in each functional: white (β) Sn. A rate is (kT/h) exp(−barrier/kT), with that prefactor assumed, for a guest that is already at the start. It ignores the hop back, and so is no rate of diffusion. Neighbours lie within 0.45 Å of the sum of the two covalent radii. Charges and volumes are Bader's, and are null where the program warned of unstable basins at or beside the guest, and for Be, whose charges proved erratic. Moments are Hirshfeld's, and in a host that is otherwise no magnet a small one on the cell alone may be an artefact. atoms_near lists those within 3.6 Å of the guest, by their x, y and z from it in Å. band is at the one k-point, and gives each image's distance of the guest from its start in Å, and its energy in eV. Of the other bands, an unfinished one was usually stopped as too high, so its top is no saddle, and one to no well ends under 0.05 eV below its top. band's_warnings are the program's own codes. estimated_change_at_a_relaxed_volume_eV comes from the pressures and the bulk modulus, and isn't included in any value.", "lab_check": "This missed its check. It rests on three loose measurements of Cu's activation energy, with a mark of 25% on average. The last probably includes the energy of solution, and our mean top over the element is 58% under it. We found no value that we could use for amorphous Ta–N, Ta–Si–N, Ti–Si–N, W–N or a carbide. In 32 scored cases in metallic glasses the same barrier was on average 53% off, and too low in all. So these single hops' barriers and rates shouldn't be taken for those of long-range diffusion. No solution energy was checked.", "known_errors": "Sites differ, so in nitrides and carbides a case's mean solution energy has a standard error of about 0.24 eV (34% of its typical size), and its mean barrier one of 0.23 eV (18%). In other hosts those are 0.16 eV (26%) and 0.18 eV (16%). A missed path leaves a barrier too high, and a missed site leaves a solution energy too high and usually its barrier too low. A settling of the glass that no run exposed counts as binding, and leaves a solution energy too low. The later rounds of the search lowered the first round's top by over 0.1 eV in 161 of 791 voids. In 5% of hops the motion across the top is chiefly the host's, so the barrier of the guest's own step may differ. In 15 cases, a search twice as hard from another seed moved 90 solution energies by a mean of 0.24 eV (31% of their mean size): 22 down and 14 up by over 0.1 eV, and at worst by 2.0. It moved 88 barriers by a mean of 0.29 eV (22% of their mean size): 22 down and 24 up by over 0.1 eV, and at worst by 2.5. It moved those 15 cases' mean barriers by a mean of 0.16 eV (12% of their mean size). Going from the one k-point to the mesh moved 1309 barriers of voids and vacancies by a mean of 0.05 eV (5% of their mean size), and a 3×3×3 mesh then moved 16 voids' barriers by a mean of 0.02 eV (1% of their mean size). VASP's r²SCAN, on the same structures, differed from 23 barriers by a mean of 0.005 eV (0.5% of their mean size). The test of a top's order left 13 voids' barriers unchanged, 12 of them in metallic glasses. Three more, in trial cells of nitrides, gave no comparison, as the repeat found a lower start. No larger cell was tried.", "the_host": {"cells": "3 periodic cells with no surface, chosen from four or five for a low energy and no strong Bragg peak, though so small a cell can be partly ordered or demixed. Learned potentials quenched them from the melt (NEP89, under 1 GPa, at about 100 K/ps; PET-MAD-S 1.6 at about 800 K/ps), with springs to keep hot anions from pairing. The learned PET-MAD-S 1.6 annealed each briefly and kept whichever of 380 or more local disturbances, swaps of unlike atoms among them, lowered it, and r²SCAN relaxed it to about zero stress. Such a glass can still settle further, and a deposited film can be more porous, less pure or crystalline.", "atoms_in_a_cell": {"C": 20, "N": 50, "Ti": 50}, "in_r²SCAN_without_spin": {"density_g_cm3": 4.28, "one_cell's_rough_bulk_modulus_GPa": 150, "states_at_the_Fermi_level_per_eV_and_atom": 0.25, "mean_Bader_charges_e": {"C": -0.75, "N": -1.59, "Ti": 1.89}}}, "over_the_voids": {"solution_energy_eV": {"count": 6, "mean": {"r²SCAN": 1.33, "PBEsol": 0.82, "RPBE": 1.54}, "r²SCAN's_range": [2.33], "r²SCAN's_standard_error": 0.34, "methods'_agreement_beyond_0.05_eV": {"on_each_member's_sign": {"agree": 5, "disagree": 1}, "on_each_pair's_order": {"agree": 11, "disagree": 3, "too_close_to_tell": 1}}}, "barrier_eV": {"count": 6, "mean": {"r²SCAN": 1.54, "PBEsol": 1.47, "RPBE": 1.35}, "r²SCAN's_range": [0.6, 3.42], "r²SCAN's_standard_error": 0.42, "methods'_agreement_beyond_0.05_eV": {"on_each_member's_sign": {"agree": 6, "disagree": 0}, "on_each_pair's_order": {"agree": 14, "disagree": 1}}}, "top_over_the_element_eV": {"count": 6, "mean": {"r²SCAN": 2.87, "PBEsol": 2.29, "RPBE": 2.9}, "r²SCAN's_range": [4.89], "r²SCAN's_standard_error": 0.54, "methods'_agreement_beyond_0.05_eV": {"on_each_member's_sign": {"agree": 6, "disagree": 0}, "on_each_pair's_order": {"agree": 13, "disagree": 1, "too_close_to_tell": 1}}}}, "voids": [{"cell": 1, "doubts": ["Some of these results are doubtful; see the notes after them."], "solution_energy_eV": {"PBEsol": -0.5, "RPBE": 0.31}, "barrier_eV": {"r²SCAN": 0.98, "PBEsol": 1.01, "RPBE": 0.77}, "top_over_the_element_eV": {"PBEsol": 0.51, "RPBE": 1.08}, "end_over_start_eV": {"r²SCAN": 0.94, "PBEsol": 1.03, "RPBE": 0.75}, "log10_of_the_hop's_rate_per_s": {"100 °C": {"r²SCAN": -0.3, "PBEsol": -0.7, "RPBE": 2.5, "spread": 3.2}, "400 °C": {"r²SCAN": 5.8, "PBEsol": 5.6, "RPBE": 7.4, "spread": 1.8}}, "host_settled_by_eV": {"r²SCAN": 1.55}, "in_r²SCAN": {"start's_distance_from_the_void_Å": 1.1, "at_the_start": {"neighbours": {"C": {"count": 1, "shortest_Å": 2.24, "mean_Å": 2.24}, "N": {"count": 2, "shortest_Å": 2.32, "mean_Å": 2.34}, "Ti": {"count": 3, "shortest_Å": 2.96, "mean_Å": 3.1}}, "charge_e": 1.1, "volume_Å³": 21.1, "moment_μB": 0.0, "atoms_near": "C -0.08 1.71 -1.44; N 0.95 -1.35 -1.63; N -1.99 -0.73 -1.03; N 2.78 0.14 0.45; N -2.06 0.71 1.86; Ti -0.68 -1.01 -2.70; N 0.89 2.54 1.39; Ti -0.67 -0.07 3.08; Ti 2.64 -1.70 -0.49; C -0.83 2.85 -1.18; C 0.53 1.61 -2.74; N -0.81 -3.15 0.08; C -0.28 3.04 1.15; C -2.85 1.40 1.16; C -1.10 3.38 0.09"}, "host_atoms_displaced_over_1_Å_at_the_start": {"C": 4, "N": 3, "Ti": 6}, "rise_in_the_cell's_pressure_on_insertion_GPa": -0.42, "estimated_change_at_a_relaxed_volume_eV": {"solution_energy": 0.06, "barrier": -0.19}, "at_the_top": {"neighbours": {"N": {"count": 2, "shortest_Å": 2.15, "mean_Å": 2.21}, "Ti": {"count": 6, "shortest_Å": 2.84, "mean_Å": 3.03}}, "charge_e": 0.74, "volume_Å³": 23.0, "moment_μB": 0.0, "atoms_near": "N -1.26 -1.45 -0.97; N -1.07 -0.44 1.95; Ti -1.20 1.54 2.07; Ti 2.28 -0.07 -1.71; Ti -2.51 -1.35 0.65; N 0.64 0.19 -2.88; Ti 0.79 -1.57 2.43; C 0.30 -2.83 1.08; N 2.42 1.72 -0.70; N 2.03 0.10 2.34; Ti -0.08 -1.69 -2.68; N 1.78 -2.07 -1.64; N -2.53 0.95 -1.99; Ti 3.21 0.75 0.90; N -2.45 2.41 0.85; Ti -1.02 1.38 -3.11"}, "moving_most_across_the_top": "the guest", "at_the_end": {"neighbours": {"C": {"count": 1, "shortest_Å": 2.54, "mean_Å": 2.54}, "N": {"count": 2, "shortest_Å": 2.12, "mean_Å": 2.15}, "Ti": {"count": 6, "shortest_Å": 2.77, "mean_Å": 3.01}}, "charge_e": 0.95, "volume_Å³": 21.2, "moment_μB": 0.0}, "jump_Å": 2.42, "neighbours_left_behind": 4, "other_atoms_that_moved_over_1_Å": ["Ti 1.1"], "band": [[0.0, 0.0], [0.0, 0.07], [0.2, 0.22], [0.3, 0.41], [0.9, 0.63], [1.4, 0.87], [2.0, 0.91], [2.4, 0.85]], "other_bands'_tops_eV": ["2.39", "2.44"], "moved_with_spin": false, "rise_in_the_cell's_pressure_from_start_to_top_GPa": 1.23}, "notes_on_the_results": {"doubts": ["The end lies under 0.05 eV below the top, on the band or in the single points, so the guest may fall straight back.", "The host settled by 1.6 eV around this guest, so its cell is no longer quite the one that other guests met."]}}, {"cell": 1, "solution_energy_eV": {"r²SCAN": 2.33, "PBEsol": 1.7, "RPBE": 2.38}, "barrier_eV": {"r²SCAN": 0.6, "PBEsol": 0.56, "RPBE": 0.62}, "top_over_the_element_eV": {"r²SCAN": 2.93, "PBEsol": 2.26, "RPBE": 2.99}, "end_over_start_eV": {"r²SCAN": 0.01, "PBEsol": 0.06, "RPBE": 0.0}, "log10_of_the_hop's_rate_per_s": {"100 °C": {"r²SCAN": 4.7, "PBEsol": 5.4, "RPBE": 4.6, "spread": 0.8}, "400 °C": {"r²SCAN": 8.6, "PBEsol": 9.0, "RPBE": 8.5, "spread": 0.5}}, "host_settled_in_another_run_by_eV": {"r²SCAN": 0.27}, "in_r²SCAN": {"start's_distance_from_the_void_Å": 2.4, "at_the_start": {"neighbours": {"C": {"count": 1, "shortest_Å": 2.11, "mean_Å": 2.11}, "N": {"count": 4, "shortest_Å": 2.07, "mean_Å": 2.13}, "Ti": {"count": 6, "shortest_Å": 2.65, "mean_Å": 3.04}}, "charge_e": 1.95, "volume_Å³": 12.2, "moment_μB": 0.0, "atoms_near": "N -1.38 -1.38 -0.66; N -1.40 1.48 0.49; C 1.14 0.02 -1.77; N -0.21 -1.00 1.85; N 1.90 0.87 0.78; Ti 0.75 0.84 2.41; Ti 0.59 -2.12 -1.79; N 1.40 1.26 -2.14; Ti -2.66 0.36 -1.08; Ti -2.17 -1.78 1.31; N 1.44 -2.82 0.11; Ti 3.11 0.87 -0.82; Ti -0.87 3.23 0.79; Ti 0.49 -2.86 2.07"}, "host_atoms_displaced_over_1_Å_at_the_start": {"N": 1, "Ti": 1}, "rise_in_the_cell's_pressure_on_insertion_GPa": 2.29, "estimated_change_at_a_relaxed_volume_eV": {"solution_energy": -0.15, "barrier": 0.06}, "at_the_top": {"neighbours": {"C": {"count": 1, "shortest_Å": 2.31, "mean_Å": 2.31}, "N": {"count": 4, "shortest_Å": 2.06, "mean_Å": 2.15}, "Ti": {"count": 6, "shortest_Å": 2.57, "mean_Å": 2.99}}, "charge_e": 1.68, "volume_Å³": 13.8, "moment_μB": 0.0, "atoms_near": "N -1.05 -0.26 1.76; N 1.11 1.72 0.58; N 0.63 -2.06 0.18; N -2.04 -0.48 -0.79; C 0.14 0.90 -2.13; Ti -0.41 -1.11 -2.28; Ti -0.32 1.78 2.04; Ti -0.39 -2.14 2.03; Ti 2.34 1.73 -1.02; N -2.09 2.23 0.64; N 0.54 2.10 -2.25; Ti 2.40 -1.91 -1.11; Ti -2.95 -0.88 1.19; Ti -3.08 1.21 -1.01"}, "moving_most_across_the_top": "the guest", "at_the_end": {"neighbours": {"C": {"count": 2, "shortest_Å": 2.45, "mean_Å": 2.46}, "N": {"count": 2, "shortest_Å": 2.1, "mean_Å": 2.26}, "Ti": {"count": 7, "shortest_Å": 2.66, "mean_Å": 2.92}}, "charge_e": 0.62, "volume_Å³": 18.2, "moment_μB": 0.0}, "jump_Å": 2.91, "neighbours_left_behind": 7, "other_atoms_that_moved_over_1_Å": [], "band": [[0.0, 0.0], [0.3, 0.16], [0.8, 0.47], [1.2], [1.7, 0.47], [2.1, 0.56], [2.5, 0.28], [2.9, 0.06]], "other_bands'_tops_eV": ["0.71", "0.97", "1.00 (unfinished)", "1.00 (unfinished)", "1.07 (unfinished)"], "moved_with_spin": false, "rise_in_the_cell's_pressure_from_start_to_top_GPa": -0.52}}, {"cell": 2, "solution_energy_eV": {"r²SCAN": 1.37, "PBEsol": 1.05, "RPBE": 1.54}, "barrier_eV": {"r²SCAN": 1.27, "PBEsol": 1.28, "RPBE": 1.25}, "top_over_the_element_eV": {"r²SCAN": 2.64, "PBEsol": 2.32, "RPBE": 2.79}, "end_over_start_eV": {"r²SCAN": 0.67, "PBEsol": 0.59}, "log10_of_the_hop's_rate_per_s": {"100 °C": {"r²SCAN": -4.3, "PBEsol": -4.3, "RPBE": -4.1, "spread": 0.2}, "400 °C": {"r²SCAN": 3.6, "PBEsol": 3.6, "RPBE": 3.8, "spread": 0.2}}, "in_r²SCAN": {"start's_distance_from_the_void_Å": 0.4, "at_the_start": {"neighbours": {"N": {"count": 1, "shortest_Å": 2.27, "mean_Å": 2.27}, "Ti": {"count": 9, "shortest_Å": 2.7, "mean_Å": 3.05}}, "charge_e": -0.09, "volume_Å³": 23.9, "moment_μB": 0.0, "atoms_near": "N -1.80 -0.85 1.08; Ti 1.26 -2.18 -0.98; N 1.85 2.12 -0.39; Ti -0.06 -0.24 -2.84; C -2.84 -0.12 0.51; N 1.81 -0.65 -2.18; Ti -2.45 1.30 -1.06; Ti -1.77 0.79 2.29; N -0.32 2.23 1.99; Ti -0.66 -2.00 2.22; Ti 1.31 1.20 2.50; N -1.09 2.82 -0.79; Ti 2.11 -1.49 1.91; Ti 3.18 0.28 -0.39; N 0.83 -2.91 1.15; N -1.79 0.55 -2.66; N 2.90 0.32 1.62; Ti 0.23 3.35 0.50; C 3.07 -1.74 -0.15; C 0.87 -0.77 3.36; C -0.27 0.03 3.55"}, "host_atoms_displaced_over_1_Å_at_the_start": {}, "rise_in_the_cell's_pressure_on_insertion_GPa": 1.79, "estimated_change_at_a_relaxed_volume_eV": {"solution_energy": -0.09, "barrier": -0.04}, "at_the_top": {"neighbours": {"N": {"count": 1, "shortest_Å": 2.03, "mean_Å": 2.03}, "Ti": {"count": 4, "shortest_Å": 2.61, "mean_Å": 2.81}}, "charge_e": 0.47, "volume_Å³": 23.0, "moment_μB": 0.0, "atoms_near": "N -1.19 0.05 1.65; Ti 2.04 -1.42 -0.77; C -2.26 0.83 1.06; Ti 0.68 0.64 -2.50; N -2.09 -1.20 -1.20; N -1.11 1.43 -2.23; Ti -1.82 2.16 -0.62; Ti -0.01 -1.21 2.83; N 1.49 -2.16 1.86; N 0.90 -2.98 -0.93; N 2.51 -0.03 -2.07; N -1.31 -2.53 1.65; N -0.20 -1.17 -3.13; Ti -1.24 1.61 2.91"}, "moving_most_across_the_top": "the guest", "at_the_end": {"neighbours": {"C": {"count": 1, "shortest_Å": 2.46, "mean_Å": 2.46}, "N": {"count": 3, "shortest_Å": 2.08, "mean_Å": 2.24}, "Ti": {"count": 8, "shortest_Å": 2.69, "mean_Å": 3.06}}, "charge_e": 1.13, "volume_Å³": 17.4, "moment_μB": 0.0}, "jump_Å": 2.06, "neighbours_left_behind": 5, "other_atoms_that_moved_over_1_Å": [], "band": [[0.0, 0.0], [0.0, 0.06], [0.5, 0.5], [1.2, 1.27], [1.8, 0.75], [2.0, 0.68], [2.1, 0.63]], "other_bands'_tops_eV": ["1.35", "5.70 (unfinished)", "6.43 (unfinished)"], "moved_with_spin": false, "rise_in_the_cell's_pressure_from_start_to_top_GPa": 0.35}}, {"cell": 2, "solution_energy_eV": {"r²SCAN": 1.69, "PBEsol": 1.04, "RPBE": 1.87}, "barrier_eV": {"r²SCAN": 0.96, "PBEsol": 0.89, "RPBE": 0.9}, "top_over_the_element_eV": {"r²SCAN": 2.65, "PBEsol": 1.93, "RPBE": 2.77}, "end_over_start_eV": {"r²SCAN": 0.2, "PBEsol": 0.32, "RPBE": 0.26}, "log10_of_the_hop's_rate_per_s": {"100 °C": {"r²SCAN": -0.1, "PBEsol": 0.9, "RPBE": 0.7, "spread": 1.0}, "400 °C": {"r²SCAN": 6.0, "PBEsol": 6.5, "RPBE": 6.4, "spread": 0.5}}, "in_r²SCAN": {"start's_distance_from_the_void_Å": 0.6, "at_the_start": {"neighbours": {"N": {"count": 3, "shortest_Å": 2.13, "mean_Å": 2.23}, "Ti": {"count": 8, "shortest_Å": 2.85, "mean_Å": 3.11}}, "charge_e": 1.04, "volume_Å³": 18.1, "moment_μB": 0.0, "cell's_moment_μB": 0.6, "atoms_near": "N -1.51 0.91 -1.20; N 1.48 1.02 -1.31; N 1.01 1.48 1.50; Ti 2.68 0.10 0.98; N -1.73 -0.26 2.25; N 1.53 -1.13 2.31; C -2.57 1.54 -0.50; Ti -2.68 -1.25 0.70; Ti 1.28 2.75 -0.23; N 0.12 -1.80 -2.54; Ti 0.26 0.54 3.07; Ti 2.05 -0.73 -2.30; N -2.47 -1.53 -1.27; Ti -0.87 -2.90 -0.97; Ti -1.47 -0.65 -2.80; Ti -0.44 -1.93 2.57; C 2.87 -1.78 -0.32; C -1.43 -3.03 1.03; C -0.04 -3.41 0.99"}, "host_atoms_displaced_over_1_Å_at_the_start": {}, "rise_in_the_cell's_pressure_on_insertion_GPa": 0.65, "estimated_change_at_a_relaxed_volume_eV": {"solution_energy": -0.01, "barrier": -0.01}, "at_the_top": {"neighbours": {"C": {"count": 1, "shortest_Å": 2.54, "mean_Å": 2.54}, "N": {"count": 3, "shortest_Å": 2.22, "mean_Å": 2.26}, "Ti": {"count": 5, "shortest_Å": 2.73, "mean_Å": 3.07}}, "charge_e": 1.05, "volume_Å³": 20.0, "moment_μB": 0.0, "atoms_near": "N -1.08 -0.16 -1.93; N -1.12 -1.23 1.50; N 1.86 0.60 1.25; C -2.15 0.50 -1.25; Ti 1.96 1.75 -0.75; N 2.09 0.00 -1.77; C -1.83 1.90 -1.09; Ti 1.10 -0.52 2.78; Ti -2.13 -2.34 0.05; Ti -1.86 0.55 2.54; N -3.14 -0.28 -0.66; Ti 3.10 -0.88 0.30; N 2.12 -2.12 1.71; N -1.61 2.35 2.01; Ti 0.18 -2.89 1.96; N 0.38 2.19 -2.74; N 0.94 3.41 -0.24"}, "moving_most_across_the_top": "the guest", "at_the_end": {"neighbours": {"N": {"count": 4, "shortest_Å": 2.13, "mean_Å": 2.26}, "Ti": {"count": 6, "shortest_Å": 2.81, "mean_Å": 3.07}}, "charge_e": 1.35, "volume_Å³": 16.6, "moment_μB": 0.0}, "jump_Å": 3.56, "neighbours_left_behind": 8, "other_atoms_that_moved_over_1_Å": [], "band": [[0.0, 0.0], [0.4, 0.31], [1.3, 0.99], [2.1, 0.73], [2.7, 0.62], [3.3, 0.45], [3.6, 0.24]], "other_bands'_tops_eV": ["0.99", "0.99", "4.78 (unfinished)"], "moved_with_spin": false, "rise_in_the_cell's_pressure_from_start_to_top_GPa": 0.24}}, {"cell": 3, "solution_energy_eV": {"r²SCAN": 1.31, "PBEsol": 0.97, "RPBE": 1.63}, "barrier_eV": {"r²SCAN": 1.99, "PBEsol": 1.83, "RPBE": 1.6}, "top_over_the_element_eV": {"r²SCAN": 3.3, "PBEsol": 2.8, "RPBE": 3.24}, "end_over_start_eV": {"r²SCAN": 1.67, "PBEsol": 1.46, "RPBE": 1.14}, "log10_of_the_hop's_rate_per_s": {"100 °C": {"r²SCAN": -14.0, "PBEsol": -11.9, "RPBE": -8.8, "spread": 5.2}, "400 °C": {"r²SCAN": -1.8, "PBEsol": -0.6, "RPBE": 1.1, "spread": 2.9}}, "in_r²SCAN": {"start's_distance_from_the_void_Å": 1.2, "at_the_start": {"neighbours": {"C": {"count": 1, "shortest_Å": 2.39, "mean_Å": 2.39}, "Ti": {"count": 6, "shortest_Å": 2.84, "mean_Å": 2.95}}, "charge_e": -0.53, "volume_Å³": 28.1, "moment_μB": 0.0, "atoms_near": "C 2.21 -0.77 -0.46; Ti 2.48 0.37 1.33; Ti 0.38 -2.26 -1.71; Ti -0.35 0.97 -2.69; Ti -0.22 2.88 -0.22; Ti -1.78 0.21 2.45; N -1.32 -2.67 -0.61; N -1.30 2.27 1.56; N 2.23 -1.13 -1.79; N -1.68 2.15 -1.45; Ti -2.84 -1.45 0.05; N -1.76 -1.89 2.13; N -3.21 0.23 1.05; N 1.93 -1.05 2.65; N 1.00 2.50 -2.19; Ti -2.96 1.92 0.03; Ti 0.17 -1.83 3.07"}, "host_atoms_displaced_over_1_Å_at_the_start": {"C": 1, "N": 2, "Ti": 1}, "rise_in_the_cell's_pressure_on_insertion_GPa": 0.94, "estimated_change_at_a_relaxed_volume_eV": {"solution_energy": -0.02, "barrier": -0.1}, "at_the_top": {"neighbours": {"C": {"count": 1, "shortest_Å": 2.35, "mean_Å": 2.35}, "N": {"count": 1, "shortest_Å": 2.3, "mean_Å": 2.3}, "Ti": {"count": 5, "shortest_Å": 2.7, "mean_Å": 2.93}}, "charge_e": 0.27, "volume_Å³": 23.2, "moment_μB": 0.0, "atoms_near": "N 1.69 -0.24 1.55; C 1.63 0.58 -1.59; Ti 2.39 1.25 0.21; Ti 1.74 -2.10 0.09; Ti -2.21 0.35 1.59; N 0.87 0.23 -2.64; N -2.34 -1.47 0.92; N 0.17 -2.94 0.95; Ti -0.09 -1.56 -2.68; N -1.78 -1.94 -1.82; Ti 1.19 1.17 2.93; N -1.52 3.05 0.02; N 1.27 -2.67 -1.80; Ti 0.04 3.27 1.19; Ti -1.37 -3.19 -0.29; N -3.40 0.82 0.00; N -1.14 -0.47 3.31; Ti -3.30 -0.92 -0.99; N -0.44 2.22 2.78; Ti -1.24 -2.24 2.52"}, "moving_most_across_the_top": "N, 3.6 Å from the guest", "at_the_end": {"neighbours": {"C": {"count": 1, "shortest_Å": 2.43, "mean_Å": 2.43}, "N": {"count": 2, "shortest_Å": 2.15, "mean_Å": 2.29}, "Ti": {"count": 6, "shortest_Å": 2.74, "mean_Å": 3.05}}, "charge_e": 0.63, "volume_Å³": 21.7, "moment_μB": 0.0}, "jump_Å": 2.06, "neighbours_left_behind": 4, "other_atoms_that_moved_over_1_Å": ["N 1.8", "Ti 1.7", "N 1.3", "C 1.1"], "band": [[0.0, 0.0], [0.3, 0.29], [0.5, 0.23], [0.5, 1.59], [0.6, 1.27], [1.2, 1.88], [1.3, 1.95], [1.5, 1.83], [1.9, 1.56], [2.0, 1.66], [2.1, 1.63]], "band's_warnings": ["neb_end_point"], "other_bands'_tops_eV": ["1.59 (to no well)", "3.91 (unfinished)"], "moved_with_spin": false, "rise_in_the_cell's_pressure_from_start_to_top_GPa": 1.27}}, {"cell": 3, "solution_energy_eV": {"r²SCAN": 1.46, "PBEsol": 0.68, "RPBE": 1.53}, "barrier_eV": {"r²SCAN": 3.42, "PBEsol": 3.24, "RPBE": 2.97}, "top_over_the_element_eV": {"r²SCAN": 4.89, "PBEsol": 3.92, "RPBE": 4.5}, "end_over_start_eV": {"r²SCAN": 2.59, "PBEsol": 2.47, "RPBE": 2.17}, "log10_of_the_hop's_rate_per_s": {"100 °C": {"r²SCAN": -33.4, "PBEsol": -30.9, "RPBE": -27.3, "spread": 6.1}, "400 °C": {"r²SCAN": -12.5, "PBEsol": -11.1, "RPBE": -9.1, "spread": 3.4}}, "in_r²SCAN": {"start's_distance_from_the_void_Å": 3.0, "at_the_start": {"neighbours": {"N": {"count": 3, "shortest_Å": 2.19, "mean_Å": 2.27}, "Ti": {"count": 4, "shortest_Å": 2.93, "mean_Å": 3.11}}, "charge_e": 0.85, "volume_Å³": 23.1, "moment_μB": 0.0, "cell's_moment_μB": 0.4, "atoms_near": "N 0.17 0.35 2.16; N 1.91 -0.98 0.72; N 0.97 -0.33 -2.11; Ti -0.94 -0.28 -2.76; N -2.54 -0.73 -1.45; Ti -0.28 -1.73 2.46; C -0.91 0.78 2.83; Ti -2.23 -2.13 -0.09; C 2.40 -2.00 -0.03; C -2.41 -1.06 1.79; N 1.77 2.44 -1.39; N -1.29 1.63 -2.67; Ti 2.20 0.05 2.60; N -2.59 2.16 1.10; C -2.04 -0.12 2.90; C -2.18 2.80 0.05; Ti 2.38 0.92 -2.49"}, "host_atoms_displaced_over_1_Å_at_the_start": {"N": 3, "Ti": 3}, "rise_in_the_cell's_pressure_on_insertion_GPa": 1.13, "estimated_change_at_a_relaxed_volume_eV": {"solution_energy": -0.03, "barrier": -0.22}, "at_the_top": {"neighbours": {"C": {"count": 1, "shortest_Å": 2.06, "mean_Å": 2.06}, "N": {"count": 1, "shortest_Å": 2.06, "mean_Å": 2.06}, "Ti": {"count": 6, "shortest_Å": 2.57, "mean_Å": 2.93}}, "charge_e": 0.34, "volume_Å³": 21.6, "moment_μB": 0.0, "atoms_near": "C -1.11 -1.40 1.01; N -1.16 0.61 -1.59; Ti 2.18 0.80 1.10; N 1.81 1.74 -0.69; Ti 0.23 1.92 -2.06; N -2.40 -1.32 0.74; Ti 1.41 -2.55 -0.10; Ti -0.12 -1.71 -2.37; Ti 0.30 -1.71 2.63; Ti 0.08 1.13 2.97; N -1.87 1.24 2.35; N 2.02 -1.81 -1.96; N 1.70 -0.12 2.90; N 1.56 2.37 2.07; Ti -1.98 -2.94 -0.42; Ti 1.17 3.37 0.40"}, "moving_most_across_the_top": "the guest", "at_the_end": {"neighbours": {"C": {"count": 1, "shortest_Å": 2.2, "mean_Å": 2.2}, "Ti": {"count": 6, "shortest_Å": 2.6, "mean_Å": 2.84}}, "charge_e": 0.06, "volume_Å³": 21.7, "moment_μB": 0.0}, "jump_Å": 3.19, "neighbours_left_behind": 7, "other_atoms_that_moved_over_1_Å": ["N 2.3", "Ti 1.7", "C 1.5"], "band": [[0.0, 0.0], [0.5, 0.77], [0.6, 0.0], [0.5, 1.06], [0.5, 0.24], [0.7, 1.86], [1.2, 2.67], [2.4, 3.42], [2.8, 3.29], [2.9, 3.41], [3.2, 2.61]], "band's_warnings": ["neb_end_point"], "other_bands'_tops_eV": ["3.80", "2.51 (to no well)"], "proposed_paths_that_gave_no_band": 1, "moved_with_spin": false, "rise_in_the_cell's_pressure_from_start_to_top_GPa": 2.0}}], "run_times": ["a search for paths on the learned potential PET-MAD-S 1.6 (121 atoms): 4,385 s on 16 vCPUs (AMD EPYC).", "r²SCAN relaxations and elastic bands in our DFT code, for a guest in a void, 11 runs (121 atoms): 275 to 2,769 s each on 16 vCPUs (AMD EPYC, AMD EPYC 9755, Intel Xeon).", "searches for saddles and their ends with a learned potential, and not DFT, 7 runs (121 atoms): 10 to 176 s each on one shared H100.", "r²SCAN relaxations and elastic bands in our DFT code, for a guest in a void, 3 runs (121 atoms): 36 to 55 s each on one H100.", "a search for paths on the learned potential PET-MAD-S 1.6, 2 runs (121 atoms): 1,924 to 2,051 s each on 4 vCPUs (AMD EPYC).", "searches for lower electronic states, and single points in r²SCAN, PBEsol and RPBE, in our DFT code, 5 runs (120 to 121 atoms): 29 to 107 s each on one H100.", "searches for lower electronic states, and single points in r²SCAN, PBEsol and RPBE, in our DFT code, 2 runs (121 atoms): 2,392 to 5,170 s each on 16 vCPUs (Intel Xeon).", "r²SCAN relaxation of an element's crystal in our DFT code (2 atoms): 33 s on 8 vCPUs (AMD EPYC).", "PBEsol relaxation of an element's crystal in our DFT code (2 atoms): 26 s on 8 vCPUs (AMD EPYC).", "RPBE relaxation of an element's crystal in our DFT code (2 atoms): 28 s on 8 vCPUs (AMD EPYC).", "searches for lower electronic states, and single points in r²SCAN, PBEsol and RPBE, in our DFT code, 3 runs (120 atoms): 31 to 37 s each on one H200."]}